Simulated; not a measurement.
{"step": "Ni(CH2CHCH2)(Cp)* → Ni(CH2CHCH)(Cp)* + H*", "covered_by": "CH2CHCH2*, 2 in the cell, or 2.1 a nm²", "abbreviations": {"Cp": "cyclopentadienyl, C5H5"}, "face": "NiAl(110)", "about": "Part of a network of reactions for the thermal atomic layer deposition of NiAl on itself. The slab was cut from the crystal at rev-vdW-DF2's lattice (a = 2.881 Å), and is 6.2 Å thick, with its lowest 50% of atoms held and Al and Ni outermost. In rev-vdW-DF2 it had the lowest surface energy of 8 endings of 5 low-index faces that aren't polar, each in its smallest cell, at chemical potentials midway between those of the film's equilibria with its two neighbouring solids. In rev-vdW-DF2's tests of this slab with Cl, CO and an adatom, a finer k-mesh than the energies' moved an energy of adsorption by up to 0.02 eV (1.2%), a wider cell (where the site was the same) by 0.01 eV (1.1%), and more held layers by 0.04 eV (2.9%), where the percentages are of those energies' mean size.", "method": "Plane-wave PAW DFT in our DFT code. rev-vdW-DF2 made the structures and vibrations, from starts that learned potentials proposed, and r²SCAN+rVV10, optB88-vdW and RPBE are single points on those structures. optB88-vdW is close kin to rev-vdW-DF2, so their agreement shows little. RPBE has no dispersion, so it binds large fragments too weakly, to the slab and to each other. A star marks what is adsorbed. Energies are electronic, with no zero-point energy unless they say so. PET-MAD ran with D3 dispersion. The slab is Al32Ni32, with its lowest 32 atoms held, in a cell of 0.94 nm² by 25 Å, with a dipole correction. Its k-mesh is 2×2 shifted for structures and 3×3 for energies, which are extrapolated from a Gaussian smearing of 0.2 eV. Each energy had a search for lower electronic states. rev-vdW-DF2's also tested for a magnet, and the other methods have spin only where it found one. In a bond or a structure the slab's atoms are marked (s) and the layer's (l), and z is from the slab's highest atom under the layer alone. Atoms count as bonded within 1.22 times the sum of their covalent radii plus 0.1 Å, and hollows of different stacking aren't told apart. Wavenumbers are with the slab held still, so by the reduced mass the stretch of a bond to one of its atoms is too low, by up to about half where that atom is much the lighter. The layer is held still too, so the stretch of a heavy atom's bond to one of its light atoms can be several times too low. The layer's copies are spectators, and whatever the equation names is added to them. Every structure has that same count, which stay whole on the slab but are arranged anew, and its energy is taken against the layer alone, as its own search arranged it, which needn't be the lowest way. What is added can squeeze the spectators into the rest of a small cell, which can cost more than on a wide face at this coverage. Only a metal atom that is added, bare or in a complex, may bond to spectators, and not if one of its ligands is their like. Any other bond to one counts as another species, and so as another step. Whether such a layer would form, or last at a process's temperature, isn't tested here. Each reactant and product is at its lowest found, in a cell of its own with the whole layer. But Ni(CH2CHCH2)(Cp)* was sought by landing the free molecule, so a lower form may lie behind a barrier. A path may pass through such a form, and the values still count from the given one.", "the_layer_alone_in_rev-vdW-DF2": {"copies_by_their_bonds": {"C to 1 Ni (×3)": 1, "C to 1 Al; C to 1 Ni (×2)": 1}}, "search": "The learned potential PET-MAD began 18 scans and 40 guesses with the bonds half made, tried tops in 64 further arrangements of the spectators, and refined the lowest. A further search put DFT's top on the clean face among the spectators. DFT tried only the lowest few paths, and a lower one may exist. Moves between sites, of the spectators too, are taken to be faster than the step.", "known_errors": ["Against 15 barriers of small molecules on Ru, Rh, Ir and NiAl, derived from measurements (three are those of functionals that match molecular beams, one of them RPBE), the mean absolute error was 0.41 eV (46% of the mean size) in rev-vdW-DF2, 0.50 (55%) in r²SCAN+rVV10, 0.35 (39%) in optB88-vdW and 0.16 (18%) in RPBE. On average rev-vdW-DF2 put the 7 from the gas 0.56 eV (77%) too low, the 5 splittings on the surface 0.29 eV (31%) too low and the 3 recombinations 0.28 eV (22%) too high. In rev-vdW-DF2, 29 differences between them of over 0.2 eV (0.87 on average) were 58% off, and 86% had the right sign. So rev-vdW-DF2 missed our pass mark (0.2 eV and 25%, with differences under 50% off and 85% right in sign). RPBE met it. Trends between faces are barely tested. No measured case had a halogen, a precursor or a large ligand, or was on Mo or a silicide.", "In all 26 whole reactions that were checked against tabulated enthalpies (of metal halides, carbonyls and RuO₄), all four methods put the way from the gaseous precursor to the film too far uphill, by a mean 1.6 to 1.9 eV a molecule (47% to 57% of the mean size). Their spread doesn't show this error, and how it's shared among the steps is unknown.", "That check is of clean faces. Among spectators only two values were checked, water's binding among O on Ru and CO's barrier to burning among O on Rh (with 0.44 of a layer, against the measured 0.5), and the mean absolute error was 0.18 eV (20% of the mean size) in rev-vdW-DF2, 0.33 (37%) in r²SCAN+rVV10, 0.18 (21%) in optB88-vdW and 0.27 (30%) in RPBE. These are too few for a pass.", "A lower arrangement may exist. A fragment that is no step's reactant has seldom had such a start.", "Of 161 random states and tops on covered faces, a search twice as long from another seed found one lower by over 0.1 eV for 29 (18%), by 1.12 eV at most, and only a higher one for 25. It found one for 1 of the 2 that had none.", "In 14 random cases with no spin in the narrower cells, VASP's r²SCAN+rVV10 gave the saddles' heights over their two ends within 0.008 eV of this program's on average (1.0% of their mean size), and 0.04 eV at worst."], "outcome": "The top is a saddle that was converged on DFT's forces, with a negative curvature along its mode. DFT relaxations from its two sides gave the structures before and after it. Those could stop at 0.05 eV/Å, so either may be a shelf and no true minimum.", "top_above_the_reactants_eV": {"covered": {"rev-vdW-DF2": 1.31, "r²SCAN+rVV10": 1.29, "optB88-vdW": 1.45, "RPBE": 1.56, "range": "0.27 eV, 19% of their mean size (0.16 eV without RPBE)"}, "clean": {"rev-vdW-DF2": 0.97, "r²SCAN+rVV10": 0.89, "optB88-vdW": 1.06, "RPBE": 1.39}}, "top_above_the_free_molecule_eV": {"covered": {"rev-vdW-DF2": 0.6, "r²SCAN+rVV10": 0.51, "optB88-vdW": 0.56, "RPBE": 1.95, "range": "1.44 eV, 159% of their mean size (0.09 eV without RPBE)", "signs": "agree"}, "clean": {"rev-vdW-DF2": 0.36, "r²SCAN+rVV10": 0.23, "optB88-vdW": 0.37, "RPBE": 1.57}}, "rise_of_the_top_from_the_clean_face_eV": {"rev-vdW-DF2": 0.23, "r²SCAN+rVV10": 0.28, "optB88-vdW": 0.19, "RPBE": 0.38, "range": "0.19 eV, 70% of their mean size (0.09 eV without RPBE)", "signs": "agree"}, "rates": {"about": "By transition-state theory, at kT/h over the highest in free energy of the top and the two sides, with no tunnelling, diffusion or count of equivalent paths. Where two fragments meet, a constant is per site, and is to be multiplied by both coverages. The adsorbate's atoms vibrate harmonically on a rigid slab, with imaginary modes and those under 50 cm⁻¹ raised to that, which understates the entropy of what is loosely bound. They leave out the layer's own vibrations and the entropy of its arrangements. The products apart have no energy here, so no rise to them is counted.", "°C": [200, 300, 400], "forward": {"rev-vdW-DF2_zero_point_change_to_the_top_eV": -0.19, "rev-vdW-DF2_prefactor_over_the_top_at_300_°C_per_s": "2.9e+12", "log10_rate_constant_per_s": {"rev-vdW-DF2": [0.4, 2.6, 4.1], "r²SCAN+rVV10": [0.7, 2.8, 4.3], "optB88-vdW": [-1.1, 1.3, 3.1], "RPBE": [-2.2, 0.4, 2.2], "range": [2.9, 2.4, 2.1], "range_without_RPBE": [1.8, 1.5, 1.2]}}, "from_the_gas": {"about": "Of an ideal gas that is trapped at every collision, and then either leaves or takes this step, on 15 sites a nm². It assumes a free way to where the path begins, which may be a ready hole in the layer, so the real chance may be orders of magnitude lower.", "collisions_per_site_and_s_at_10_Pa": [6300.0, 5700.0, 5300.0], "log10_chance_per_collision_if_the_way_in_is_free": {"rev-vdW-DF2": [-9.9, -8.9, -8.2], "r²SCAN+rVV10": [-9.0, -8.1, -7.5], "optB88-vdW": [-9.5, -8.5, -7.8], "RPBE": [-24.4, -20.8, -18.3], "range": [15.4, 12.7, 10.8], "range_without_RPBE": [0.9, 0.8, 0.7]}}}, "in_rev-vdW-DF2": {"apart": {"Ni(CH2CHCH2)(Cp)*": "it lies clear of the slab"}, "along_the_path": {"before": {"eV_against_the_top_on_the_structures_mesh": -1.17, "parting_C2–H4_Å": 1.1, "bonded": "it lies clear of the slab"}, "top": {"eV_against_the_top_on_the_structures_mesh": 0.0, "parting_C2–H4_Å": 1.71, "bonded": "C to 1 Ni; H to 1 Al and 1 Ni"}, "after": {"eV_against_the_top_on_the_structures_mesh": -0.42, "parting_C2–H4_Å": 2.46, "bonded": "C to 1 Ni; H to 1 Al and 2 Ni"}}, "at_the_top": {"bonds_to_the_slab_Å": {"C2–Ni(s)": [1.98], "H4–Ni(s)": [1.53], "H4–Al(s)": [1.96]}, "own_bonds_Å": {"Ni1–C2": 2.12, "Ni1–C5": 1.94, "C2–C5": 1.42, "Ni1–C7": 1.97, "C5–C7": 1.43, "Ni1–C10": 2.15, "Ni1–C12": 2.17, "C10–C12": 1.41, "Ni1–C14": 2.11, "C12–C14": 1.44, "Ni1–C16": 2.1, "C14–C16": 1.42, "Ni1–C18": 2.07, "C10–C18": 1.44, "C16–C18": 1.43}, "bader_charge_e": -0.56, "bader_charges_e": {"Ni1": 0.54, "C2": -0.31, "C5": -0.1, "C7": -0.12, "C10": -0.1, "C12": -0.12, "C14": -0.13, "C16": -0.11, "C18": -0.12}, "work_function_eV": {"the_layer_alone": 4.02, "with_it": 3.76}, "wavenumbers_cm-1": "683i 37 41 59 78 86 135 137 222 247 255 283 312 329 344 467 518 567 584 607 724 749 766 781 813 816 822 868 874 898 910 953 979 998 1032 1039 1106 1114 1163 1193 1238 1323 1334 1361 1388 1422 1442 1640 2972 3000 3004 3082 3087 3095 3129 3139 3149", "to_the_nearest_spectators_Å": ["H3–H(l) 2.27", "C2–H(l) 2.52"], "structure_Å": "Ni1 0.00 0.00 3.62; C2 1.08 -0.87 2.02; H3 1.04 -1.88 2.45; H4 -0.39 -0.72 1.17; C5 1.75 0.11 2.81; H6 2.06 1.06 2.36; C7 1.87 -0.15 4.20; H8 2.27 0.64 4.86; H9 2.03 -1.17 4.56; C10 -1.22 1.52 4.54; H11 -0.91 2.54 4.76; C12 -1.88 1.06 3.38; H13 -2.20 1.66 2.52; C14 -2.08 -0.36 3.52; H15 -2.58 -0.98 2.78; C16 -1.57 -0.78 4.78; H17 -1.60 -1.78 5.19; C18 -0.99 0.38 5.39; H19 -0.49 0.40 6.36; Ni(s) 0.69 -0.77 0.09; Al(s) -1.85 -0.80 -0.14; H(l) -1.02 -2.84 2.38; H(l) 3.14 -2.29 2.38"}}, "notes": ["In RPBE the reactant lies above the free molecule at this structure, so barriers and rates from that state mean little there."], "run_times": ["a search for a fragment's layers with the learned potential PET-MAD (144 atoms): 3,710 s on 16 vCPUs (Intel Xeon).", "anneals by molecular dynamics, and relaxations with a learned potential, and not DFT (80 atoms): 106 s on one shared H100.", "relaxations with a learned potential, and not DFT (80 atoms): 2 s on one shared H100.", "rev-vdW-DF2 relaxation of a slab in our DFT code, 5 runs (80 atoms): 55 to 375 s each on 16 vCPUs (AMD EPYC, Intel Xeon).", "rev-vdW-DF2 single point on a slab in our DFT code, with a search for lower electronic states, 3 runs (80 to 99 atoms): 25 to 610 s each on 16 vCPUs (AMD EPYC, Intel Xeon).", "a search for a fragment's poses with the learned potential PET-MAD (83 atoms): 592 s on 16 vCPUs (AMD EPYC).", "a search for a step's saddles with the learned potential PET-MAD, 3 runs (83 to 99 atoms): 385 to 2,253 s each on 16 vCPUs (AMD EPYC).", "a search for a fragment's poses among spectators with the learned potential PET-MAD (99 atoms): 392 s on 16 vCPUs (AMD EPYC).", "rev-vdW-DF2 search for a saddle and its ends in our DFT code, with the learned potential PET-MAD choosing the steps, 3 runs (99 atoms): 581 to 1,371 s each on 16 vCPUs (AMD EPYC, Intel Xeon).", "r²SCAN+rVV10 single point on a slab in our DFT code, with a search for lower electronic states, 2 runs (80 to 99 atoms): 91 to 130 s each on 16 vCPUs (AMD EPYC).", "optB88-vdW single point on a slab in our DFT code, with a search for lower electronic states, 2 runs (80 to 99 atoms): 47 to 50 s each on 16 vCPUs (AMD EPYC).", "RPBE single point on a slab in our DFT code, with a search for lower electronic states, 2 runs (80 to 99 atoms): 35 to 59 s each on 16 vCPUs (AMD EPYC, Intel Xeon).", "rev-vdW-DF2 force constants of an adsorbate by finite differences in our DFT code, 4 runs (99 atoms): 416 to 649 s each on 16 vCPUs (AMD EPYC, Intel Xeon)."]}